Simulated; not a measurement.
{"formula": "C4H6N7NaO2", "space_group": "P2_1/c", "property": "refractive index and optical absorption", "method": {"name": "r²SCAN+rVV10 by independent particles, moved to HSE06's gap, without excitons, local fields, phonons or spin–orbit coupling", "program": "dft", "known_error": "In our tests on 54 crystals with direct gaps over 1.2 eV, it missed the refractive index measured below the gap by 3% on average, while Abbe numbers were about a quarter too high, and absorption near the edge was often only half the measured."}, "notes": ["Local fields, which are strong in a molecule or a molecular ion, would lower the index most along its bonds, and can halve the birefringence, though they hardly changed a carbonate's.", "Coordinates of k are in the reciprocal axes of the conventional cell.", "The remaining notes are on the crystal's structure and ground state.", "The gap in r²SCAN+rVV10 is typically 20 to 30% too narrow, by our tests."], "values": {"refractive_index_at_long_wavelengths": 1.71, "electronic_permittivity": 2.93, "refractive_index_at_589_nm": 1.74, "refractive_index_at_589_nm_by_polarisation": {"along b": 1.58, "at 12° from a": 1.79, "at 12° from c": 1.84}, "birefringence_at_long_wavelengths": 0.235, "birefringence_at_589_nm": 0.256, "abbe_number": 32, "onset_of_direct_absorption_at_1_per_μm_eV": 5.15, "onset_above_band_gap_eV": 0.12, "onset_of_direct_absorption_at_10_per_μm_eV": 5.17, "direct_absorption_at_589_nm_per_μm": 0, "efficiency_of_an_ideal_solar_cell_0.5_μm_thick_by_direct_absorption_percent": 0.0}, "structure": {"cell": {"a": 7.972, "b": 6.94, "c": 14.892, "beta": 114.51}, "sites": [["Na", "4e", 0.1019, 0.2459, 0.0211], ["C", "4e", 0.2726, 0.1119, 0.87], ["C", "4e", 0.3309, 0.6735, 0.9516], ["C", "4e", 0.3659, 0.0028, 0.7351], ["C", "4e", 0.4754, 0.7356, 0.5356], ["O", "4e", 0.1113, 0.9475, 0.1077], ["O", "4e", 0.3429, 0.1375, 0.6618], ["N", "4e", 0.074, 0.5557, 0.8543], ["N", "4e", 0.1619, 0.6301, 0.9447], ["N", "4e", 0.1846, 0.5544, 0.8092], ["N", "4e", 0.3512, 0.1991, 0.9567], ["N", "4e", 0.3477, 0.6283, 0.8686], ["N", "4e", 0.3915, 0.0951, 0.8283], ["N", "4e", 0.4458, 0.6742, 0.6121], ["H", "4e", 0.1357, 0.5369, 0.6776], ["H", "4e", 0.1328, 0.0606, 0.8349], ["H", "4e", 0.2283, 0.6045, 0.6104], ["H", "4e", 0.2429, 0.5859, 0.2145], ["H", "4e", 0.4584, 0.1389, 0.6507], ["H", "4e", 0.4874, 0.5866, 0.2509]], "relaxed_in": "r²SCAN+rVV10", "starting_structure": "a measured one from the Crystallography Open Database"}, "ground_state": {"method": "r²SCAN+rVV10", "program": "dft", "energy_above_hull_meV_per_atom": 222, "magnetic_order": "none"}, "notes_on_the_results": {"notes": ["Every transition is moved up by 0.92 eV, which makes the least direct gap 5.15 eV, as in HSE06. The band gap in HSE06 is 5.03 eV, and without phonons nothing is absorbed between the two.", "The transition across r²SCAN+rVV10's least direct gap, at a point near k = (0, 0.33, 0), is weak: its Kane energy 2|p|²/m is 0.11 eV, as a mean over polarisations. The first transition at that point whose mean Kane energy is 1 eV or more lies 0.16 eV higher. But absorption is strong just above that gap, so the transition across the least direct gap doesn't describe the edge.", "Some polarisation reaches 1 per μm at 5.15 eV, and at 5.26 eV all of them do, a spread of 0.12 eV. The first polarisation lies at 11° from c and the last at 5° from a, 82° apart.", "Up to 12 eV, the mean ε₂, smoothed by 0.1 eV, has peaks of 3.3 at 5.4 eV, 2.3 at 5.8 eV, 2.6 at 7.3 eV and 1.9 at 10.7 eV.", "The onsets share the error of HSE06's gap. In our tests on crystals other than halides to which it gave 4 to 6 eV, HSE06 missed 14 measured band gaps by 0.4 eV on average, nearly always too narrow, and 28 edges of absorption by as much, either way."]}, "run_times": {"this_property": ["HSE06 single point with band energies (80 atoms, 8 k-points, bands at 6 k-points): 35 s on 32 vCPUs (AMD EPYC).", "r²SCAN+rVV10 single point with independent-particle optics (80 atoms, 24 k-points, 342 bands, k·p interpolation between the k-points): 49 s on 16 vCPUs (AMD EPYC).", "r²SCAN+rVV10 single point with independent-particle optics (80 atoms, 24 k-points, 1 k-point for the optics, 118 empty bands): 45 s on 16 vCPUs (AMD EPYC).", "Together these used 44 vCPU-minutes."]}}